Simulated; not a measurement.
{"formula": "TlScSn2Br8", "space_group": "P-1", "property": "relaxed structure and formation energy", "method": {"name": "r²SCAN+rVV10", "program": "our DFT code"}, "notes": ["The values with spin–orbit coupling rest on a further run, with no atom moved. All the others leave it out. In our tests on six compounds, our DFT code and VASP differed by 0.01 eV per atom on average in the coupling's effect on the formation energy.", "The hull is built from a list of measured and predicted phases of these elements, in the same method. Most of those were relaxed by a learned potential and then loosely by DFT, which in a few left the potential's cell as it was.", "In our tests the cohesive energies of 22 transition metals missed by 0.4 eV per atom on average, and a compound carries its elements' errors in proportion.", "Without spin–orbit coupling, which lowers free atoms of Tl, Pb, Bi and Po, the cohesive energy is too high.", "A label such as Br1 counts that element's sites, in the structure's order.", "Our list of phases has no other structure of this formula, so none was compared.", "The gap of a halide in r²SCAN+rVV10 is typically 25 to 35% too narrow, by our tests."], "caution": "Some of these results are doubtful; see the notes after them.", "structure": {"cell": {"a": 6.378, "b": 7.3, "c": 8.37, "alpha": 88.19, "beta": 104.99, "gamma": 85.7}, "sites": [["Tl", "1a", 0, 0, 0], ["Sc", "1b", 0, 0, 0.5], ["Sn", "2i", 0.5316, 0.4189, 0.2648], ["Br", "2i", 0.1515, 0.2895, 0.3884], ["Br", "2i", 0.2233, 0.782, 0.35], ["Br", "2i", 0.3463, 0.951, 0.7709], ["Br", "2i", 0.2443, 0.4049, -0.038]], "relaxed_in": "r²SCAN+rVV10", "before_relaxation": {"source": "a calculated one from the Alexandria database", "space_group": "P-1", "cell": {"a": 6.688, "b": 7.213, "c": 9.096, "alpha": 85.91, "beta": 89.96, "gamma": 87.7}, "sites": [["Tl", "1a", 0, 0, 0], ["Sc", "1b", 0, 0, 0.5], ["Sn", "2i", 0.4895, 0.4774, 0.2552], ["Br", "2i", 0.2205, 0.3083, 0.4736], ["Br", "2i", 0.2248, 0.8396, 0.3019], ["Br", "2i", 0.2519, 0.8638, 0.717], ["Br", "2i", 0.2704, 0.3679, 0.0241]]}}, "values": {"formation_energy_eV_per_atom": -1.191, "energy_above_hull_meV_per_atom": 50, "cohesive_energy_eV_per_atom": 3.3, "band_gap_eV": 2.58, "gap_is_direct": false, "least_direct_gap_eV": 2.78, "density_g_per_cm3": 4.99, "volume_Å3_per_atom": 31.24, "magnetic_order": "none", "formation_energy_with_spin_orbit_eV_per_atom": -1.169, "band_gap_with_spin_orbit_eV": 2.52, "least_direct_gap_with_spin_orbit_eV": 2.72, "dimensions_of_bonding": 3, "is_polar": false, "nearest_neighbours_Å": {"Sc–Br": 2.62, "Sn–Br": 2.73, "Tl–Br": 3.22}, "neighbours": {"Tl": "6 Br (2 at 3.22, 2 at 3.29 and 2 at 3.49 Å) [2 more Br at 3.88 Å]", "Sc": "6 Br (2 at 2.62, 2 at 2.63 and 2 at 2.72 Å) [ScBr₆ octahedron]", "Sn": "6 Br at 2.73 to 3.43 Å [2 more Br at 3.85 to 3.88 Å]", "Br1": "1 Sc at 2.63 Å and 1 Sn at 3.07 Å (Sc–Br–Sn 144°)", "Br2": "1 Sc at 2.62 Å, 1 Tl at 3.22 Å and 2 Sn at 3.39 and 3.43 Å", "Br3": "1 Sc at 2.72 Å, 1 Sn at 2.80 Å (Sc–Br–Sn 98°) and 1 Tl at 3.29 Å", "Br4": "2 Sn at 2.73 and 2.97 Å (103° apart) and 1 Tl at 3.49 Å"}, "lowest_mixture_of_other_formulas": [{"formula": "TlSn2Br5", "space_group": "I4/mcm", "share_of_atoms": 0.667, "formation_energy_eV_per_atom": -0.884, "structure_is_from": "the Materials Project"}, {"formula": "ScBr3", "space_group": "R-3", "share_of_atoms": 0.333, "formation_energy_eV_per_atom": -1.954, "structure_is_by_analogy": true}], "energy_above_that_mixture_meV_per_atom": 50}, "notes_on_the_results": {"notes": ["DFT reaches this structure both by itself and after a learned potential has taken the relaxation's first steps. No distortion of lower symmetry was looked for, except any that an order of spins or orbitals brings, so the crystal may be unstable against one.", "The crystal's relaxation moved far from the starting structure.", "Through its 6 Br, Tl shares edges with 2 Sc, and corners with 10 Sn. Through its 6 Br, Sc shares edges with 2 Tl and 2 Sn, and corners with 4 Sn. Through its 6 Br, Sn shares edges with 1 Sc and 2 Sn, and corners with 5 Tl and 2 Sc.", "The formation energy is relative to hcp Tl, hcp Sc (ferromagnetic in r²SCAN+rVV10, unlike the real metal; the moments lower that metal by about 40 meV per Sc atom), grey Sn and solid Br₂.", "No moments survive from a start with parallel spins.", "The band gap is indirect, from the zone-boundary point k = (0, 0.5, 0.5) to the zone-boundary point k = (0.5, 0.5, −0.5). The least direct gap lies at the zone-boundary point k = (0, 0.5, 0.5). Here k is in the reciprocal axes of the conventional cell."], "on_the_method": {"known_error": "On compounds with a large volume per atom in our tests, it missed measured formation enthalpies by 0.06 eV per atom and volumes by 1.7% on average. Its competing phases and elements may have used any of our builds. Put on one zero, their energies agreed within 0.13 meV per atom in nine of ten, but about one magnetic run in fifty ended in another state."}}, "run_times": {"relaxation_and_ground_state": ["The learned potential PET-MAD, first guess at the structure, which DFT may not use (12 atoms): 12 s on 4 vCPUs (AMD EPYC).", "Our DFT code, r²SCAN+rVV10 single point, 2 runs (12 atoms, 24 k-points, spin-polarised): 13 to 18 s each on 16 vCPUs (Intel Xeon).", "Our DFT code, r²SCAN+rVV10 single point (12 atoms, 18 k-points): 13 s on 4 vCPUs (Intel Xeon).", "Our DFT code, r²SCAN+rVV10 relaxation, 5 runs (12 atoms): from 11 s (18 k-points, 5 steps) to 27 s (24 k-points, 14 steps) on 16 vCPUs (Intel Xeon), summing to 90 s.", "Our DFT code, r²SCAN+rVV10 single point with band energies, 2 runs (12 atoms, 32 k-points): 15 s (bands at 131 k-points) and 19 s (bands at 59 k-points) on 16 vCPUs (Intel Xeon).", "Our DFT code, r²SCAN+rVV10+SOC single point with band energies (12 atoms, 18 k-points, bands at 14 k-points): 25 s on 16 vCPUs (Intel Xeon).", "Together these used 50 vCPU-minutes."]}}